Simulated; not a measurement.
{"formula": "CrMoTe4", "space_group": "P1", "property": "Bader charges", "method": {"name": "r²SCAN+rVV10, with Bader's analysis of the density", "program": "our DFT code", "known_error": "In our tests on over 100 crystals, our DFT code's and VASP's mean charges of an element differed by 0.01 e in the median, and by about 0.3 e at most, in perchlorates, where our DFT code's match a calculation with all the electrons."}, "notes": ["Sites are numbered by element in the order of the structure's list, and are given only where an element's atoms differ by 0.05 e or more.", "A Bader charge is not an oxidation state: in a salt it's usually smaller, and in an alloy it also counts how the atoms share the space.", "Our own script averages the atoms' charges, and gives any maximum of the density on a bond between two like atoms of a non-metal or metalloid to those atoms.", "Electrons between the atoms, as in an electride, count as an atom's unless the density has a maximum there.", "The values leave out spin–orbit coupling.", "The remaining notes are on the crystal's structure and ground state.", "r²SCAN+rVV10 can give a metal moments that are too large, or that the real one lacks, and can choose the wrong order."], "caution": "The crystal's structure or ground state is in some doubt; see the notes after the results.", "values": {"mean_charges_e": {"Cr": 0.92, "Mo": 0.75, "Te": -0.42}, "charges_of_unlike_sites_e": {"Te1": -0.36, "Te2": -0.47, "Te3": -0.41, "Te4": -0.44, "Te5": -0.41, "Te6": -0.37, "Te7": -0.39, "Te8": -0.51, "Te9": -0.36, "Te10": -0.44, "Te11": -0.42, "Te12": -0.46, "Te13": -0.34, "Te14": -0.44, "Te15": -0.39, "Te16": -0.48}, "mean_basin_volumes_Å3": {"Cr": 11.7, "Mo": 16.3, "Te": 32.2}}, "structure": {"cell": {"a": 7.54, "b": 9.137, "c": 9.824, "alpha": 77.99, "beta": 83.17, "gamma": 71.49}, "sites": [["Cr", "1a", 0, 0, 0], ["Cr", "1a", 0.2376, 0.7572, 0.7592], ["Cr", "1a", 0.4896, 0.495, 0.5042], ["Cr", "1a", 0.7379, 0.2539, 0.2549], ["Mo", "1a", 0.1401, 0.8368, 0.4035], ["Mo", "1a", 0.3828, 0.587, 0.1732], ["Mo", "1a", 0.6155, 0.3683, 0.9328], ["Mo", "1a", 0.9162, 0.0606, 0.6452], ["Te", "1a", 0.0597, 0.1587, 0.3928], ["Te", "1a", 0.066, 0.6914, 0.0129], ["Te", "1a", 0.1603, 0.5328, 0.3994], ["Te", "1a", 0.2134, 0.0581, 0.7641], ["Te", "1a", 0.3101, 0.4509, 0.7595], ["Te", "1a", 0.3139, 0.9095, 0.1498], ["Te", "1a", 0.4063, 0.289, 0.1514], ["Te", "1a", 0.4641, 0.79, 0.5275], ["Te", "1a", 0.5506, 0.6773, 0.9055], ["Te", "1a", 0.5753, 0.1818, 0.5075], ["Te", "1a", 0.6759, 0.0649, 0.88], ["Te", "1a", 0.7087, 0.5525, 0.2739], ["Te", "1a", 0.7909, 0.3874, 0.6619], ["Te", "1a", 0.8161, 0.9441, 0.2495], ["Te", "1a", 0.9175, 0.7748, 0.6434], ["Te", "1a", 0.9588, 0.3025, 0.0224]], "relaxed_in": "r²SCAN+rVV10", "starting_structure": "a calculated one from the Alexandria database"}, "ground_state": {"method": "r²SCAN+rVV10", "program": "our DFT code", "energy_above_hull_meV_per_atom": 103, "magnetic_order": "ferrimagnetic"}, "notes_on_the_results": {"notes": ["The remaining notes are on the crystal's structure and ground state.", "The crystal's relaxation began in space group Cm with 6 atoms in the primitive cell, and didn't keep that symmetry.", "Another structure of this formula, one built by analogy in space group P-6m2, lies 26 meV per atom below the crystal."]}, "run_times": {"this_property": ["Our DFT code, r²SCAN+rVV10 single point with Bader charges (24 atoms, 192 k-points, spin-polarised): 15 min on 16 vCPUs (AMD EPYC)."]}}